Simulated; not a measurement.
{"material": "amorphous SiO₂/largely crystalline HfO₂ with an oxide layer of Mo, at 10.9×10¹⁴ cations/cm²", "family": "thinner and thicker dipole layers between amorphous silica and largely crystalline hafnia", "design": {"dopant": "Mo", "codopant": null, "share": 50, "cations": 12}, "added_cations_1e14_per_cm2": {"Mo": 10.88}, "method": "Learned potentials made this structure. NEP89 quenched the two films, and PET-MAD relaxed them, and then, with every mass set to 25 u, melted the middle of the stack at 5000 K, held it at 3200 K for 4.5 ps, cooled it to 1400 K in 9 ps and then to 100 K, and relaxed it. r²SCAN at 500 eV (PAW, Γ point, dipole correction) then relaxed it for up to 12 steps, towards 0.12 eV/Å. Atoms tagged 0 stayed where the potentials put them, and those tagged 2 moved as one body. The undoped stacks' and crystalline oxides' values were calculated beforehand in the DFT code, with the same PAW files. A threshold shift is the vacuum step of a blank, which is the same stack with a layer of HfO₂, less this stack's. The blank's layer has as many cations as this one. What HSE06 adds to the blank is taken from a blank with eight. No cell was tested for whether bonds still join the silica to the hafnia.", "check_against_measurements": "At this dose the method failed its check. With La, Al and Y, mean shifts from the blank were 0.37 V off, where predicting no shift gives 0.29, though the three came out in the measured order. From the stack with no layer, which wasn't the check's zero, they were 0.20 V off. The measured values were interpolated or scaled from other doses, and the other elements and quantities are unchecked at this one. No measured shift was compared for Mo.", "limits": "There is no silicon channel, gate metal or fixed charge, and the layer was put at the interface by hand. The potentials have no explicit long-range electrostatics. PET-MAD's energies favour large dipoles more than r²SCAN's do, so it probably exaggerates differences between layers. The slab's free faces can set its gap. The melt's height is fixed by an assumed volume for each oxide, which the added thickness mostly repeats.", "note": "This is one small glass. Its step scatters from glass to glass by 0.6 to 1.2 V, depending on the layer, so only the mean of many is a prediction. A state's shares are as the DFT code divides it among the atoms, and another division would give other shares.", "zero_of_the_shifts": "The blank only adds HfO₂ to HfO₂, which should shift nothing, yet its vacuum step lies 0.41 ± 0.05 V from that of the stack with no layer, for an unknown cause. So the zero of these shifts is unsure by about that much, and those from the blank were mostly more negative than the measured ones.", "threshold_shift_of_all_cells_V": {"mean": -0.455, "standard_error": 0.092, "cells": 126, "mean_from_the_stack_with_no_layer": -0.041}, "r2SCAN": {"vacuum_step_hafnia_less_silica_eV": -1.743, "slab_gap_eV": 1.836, "highest_filled_state_shares": {"O": 0.95, "Si": 0.0, "Hf": 0.05, "Mo": 0.0}, "lowest_empty_state_shares": {"O": 0.37, "Si": 0.0, "Hf": 0.04, "Mo": 0.6}, "threshold_shift_V": -0.344, "largest_force_left_eV_per_angstrom": 0.818, "dopants": {"Mo": {"effective_coordination_number": 4.1, "oxygen_bond_angstrom": 1.796, "share_of_its_oxygens_on_Si": 0.09, "share_of_its_oxygens_on_Hf": 0.44}}, "Si_O_Si_bridges": 45, "oxygens_on_one_Si": 6, "O_O_bonds": 0}, "structure_from_the_learned_potentials": {"cell_angstrom": [10.5, 10.5, 33.0], "elements": "O O Si O Si O O O O O Si Si O O O O O O O Si O O Si O O O O O Si O O O O Si O Si O Si O O Si O O O Si O O O Si O Si Si Si Si Si O O O O O O O O O Si Si Si Si O Si O Si O O O Hf O O O O O O O Hf Hf O O O O O Hf Hf O O O O O O Hf Hf O O Hf O Hf O O Hf Hf O Hf Hf O O Hf O Hf O O Hf O O O O O O Hf O Hf O O Hf O O O Hf O Hf Hf O O Hf Hf O O O O Mo O O O O Mo O O O O Mo Mo O O O O O O Mo O O O O Mo O O Mo O Mo O O O Mo Mo O O O O O O O Mo Mo O O", "tags": "111011001000011111000100110010101011101010011011010000000011000001111111212212121112222111212211112111111221122112221222212122221122111211222112111111111111111111111111111111111111111111111111", "positions_angstrom": [[1.746, 3.436, 11.952], [10.203, 4.681, 9.525], [1.301, 0.667, 9.304], [2.556, 7.418, 8.727], [0.73, 0.23, 13.987], [0.373, 7.655, 16.954], [2.048, 0.667, 7.9], [3.734, 3.728, 5.967], [1.334, 9.628, 9.84], [0.396, 8.59, 7.683], [4.088, 7.032, 8.377], [5.14, 9.681, 6.848], [4.251, 5.845, 7.289], [1.321, 0.783, 12.599], [4.927, 10.403, 11.6], [8.012, 3.978, 12.419], [0.131, 7.329, 9.841], [0.762, 5.736, 11.708], [7.866, 5.01, 7.578], [4.957, 4.532, 6.651], [5.914, 10.472, 8.049], [8.222, 10.475, 9.317], [1.022, 4.642, 8.54], [4.654, 8.32, 7.587], [8.644, 1.993, 10.896], [6.406, 8.814, 10.171], [7.579, 8.41, 7.878], [7.849, 2.363, 8.317], [7.794, 2.388, 12.214], [9.134, 9.117, 5.806], [9.218, 0.658, 19.15], [1.551, 3.405, 7.629], [7.122, 4.287, 9.936], [1.189, 8.236, 9.031], [6.967, 9.164, 12.762], [10.141, 5.983, 10.564], [4.736, 7.862, 11.969], [7.139, 3.821, 8.397], [3.458, 5.532, 11.81], [9.204, 5.132, 5.435], [2.072, 4.878, 11.304], [6.347, 9.361, 5.772], [3.873, 10.435, 6.175], [2.206, 4.84, 9.652], [5.797, 9.041, 11.654], [7.524, 7.031, 5.691], [5.93, 2.983, 16.373], [10.351, 1.363, 9.074], [2.306, 0.413, 6.317], [2.22, 1.525, 10.306], [7.704, 5.474, 6.029], [7.001, 9.549, 8.873], [0.225, 5.644, 5.822], [2.143, 3.384, 6.087], [7.676, 8.526, 6.253], [5.615, 3.677, 7.868], [6.231, 4.824, 5.623], [2.024, 1.841, 5.583], [4.811, 6.529, 9.715], [8.191, 1.493, 13.469], [0.423, 7.21, 5.366], [0.58, 5.734, 7.416], [1.295, 9.807, 5.651], [1.266, 4.502, 5.258], [0.193, 8.676, 6.091], [4.749, 6.378, 11.335], [7.466, 5.034, 11.323], [8.763, 1.482, 9.382], [8.634, 6.14, 11.096], [5.09, 1.211, 12.522], [3.682, 1.95, 12.55], [2.231, 1.908, 11.865], [9.196, 6.906, 25.908], [8.809, 3.172, 18.311], [7.447, 9.659, 27.681], [5.7, 8.37, 27.301], [3.811, 0.297, 23.94], [2.201, 4.386, 25.718], [2.1, 5.448, 22.082], [3.951, 1.976, 27.74], [5.209, 5.007, 21.858], [3.855, 2.948, 23.968], [0.408, 3.062, 23.606], [9.203, 3.128, 27.306], [0.448, 0.542, 26.207], [5.705, 4.378, 25.721], [0.452, 1.976, 27.735], [8.595, 8.53, 15.338], [2.071, 0.446, 22.196], [7.434, 2.956, 23.762], [9.198, 8.371, 27.3], [9.332, 9.569, 23.567], [3.944, 9.66, 27.676], [7.448, 7.219, 27.728], [6.864, 1.164, 20.204], [0.388, 2.81, 20.302], [3.908, 5.509, 24.08], [6.617, 4.682, 18.012], [7.448, 5.787, 26.201], [7.516, 1.448, 22.344], [7.363, 5.408, 23.978], [4.414, 5.343, 16.137], [9.314, 4.043, 20.19], [0.411, 0.313, 24.07], [2.013, 9.535, 23.654], [3.946, 7.221, 27.727], [3.949, 4.416, 27.673], [2.096, 4.183, 23.658], [0.467, 1.851, 21.972], [0.444, 9.662, 27.672], [3.947, 5.789, 26.201], [7.762, 10.193, 14.214], [7.371, 4.134, 20.503], [7.453, 1.974, 27.742], [3.949, 0.542, 26.214], [0.45, 4.417, 27.669], [3.8, 6.507, 22.306], [5.702, 9.629, 25.723], [2.199, 6.909, 25.903], [5.703, 3.124, 27.308], [2.202, 1.656, 25.919], [7.785, 0.381, 23.991], [5.698, 6.903, 25.911], [0.404, 8.254, 23.856], [2.196, 9.632, 25.718], [9.201, 4.381, 25.718], [2.202, 3.128, 27.304], [5.702, 1.653, 25.926], [6.08, 5.468, 19.982], [9.02, 2.812, 21.979], [9.199, 1.657, 25.922], [7.45, 0.54, 26.214], [0.428, 5.578, 24.052], [9.654, 5.363, 21.831], [2.449, 2.816, 22.041], [2.198, 8.373, 27.297], [9.415, 0.361, 21.809], [5.759, 4.073, 23.629], [0.448, 5.791, 26.196], [7.453, 4.415, 27.676], [9.193, 9.632, 25.721], [9.083, 4.292, 23.549], [0.534, 6.851, 22.299], [0.449, 7.221, 27.723], [9.796, 9.98, 13.847], [9.26, 8.43, 18.999], [6.912, 9.707, 21.817], [4.612, 7.976, 18.888], [5.166, 9.625, 19.283], [0.981, 9.803, 19.873], [5.096, 2.829, 19.165], [6.108, 5.696, 11.856], [5.277, 1.135, 19.474], [4.468, 7.152, 20.516], [3.2, 3.122, 17.295], [7.111, 6.953, 21.075], [0.705, 1.55, 14.945], [9.733, 1.289, 17.515], [3.713, 1.588, 22.619], [6.039, 7.109, 18.35], [1.421, 9.474, 14.778], [9.522, 5.665, 18.904], [6.203, 2.185, 11.906], [0.085, 7.069, 14.248], [4.79, 0.842, 17.614], [9.833, 9.558, 20.147], [9.681, 8.417, 21.692], [1.551, 5.359, 18.01], [3.4, 1.477, 15.323], [3.2, 7.886, 17.945], [0.502, 6.576, 18.495], [5.586, 0.721, 14.005], [7.964, 7.996, 23.723], [7.627, 3.571, 16.884], [5.525, 2.122, 22.425], [4.632, 4.257, 17.387], [0.762, 2.255, 17.403], [8.32, 4.604, 15.766], [2.428, 7.997, 22.445], [10.372, 8.364, 15.269], [6.781, 8.073, 22.416], [1.015, 7.056, 20.147], [4.295, 5.2, 18.879], [2.01, 3.928, 14.998], [10.134, 10.302, 16.787], [8.425, 1.8, 16.342], [4.216, 9.332, 15.77], [6.707, 10.309, 15.996], [2.041, 2.514, 15.876], [4.988, 0.306, 15.862], [5.174, 7.86, 23.122], [4.093, 0.904, 20.819]]}, "structure_after_r2SCAN": {"cell_angstrom": [10.5, 10.5, 33.0], "elements": "O O Si O Si O O O O O Si Si O O O O O O O Si O O Si O O O O O Si O O O O Si O Si O Si O O Si O O O Si O O O Si O Si Si Si Si Si O O O O O O O O O Si Si Si Si O Si O Si O O O Hf O O O O O O O Hf Hf O O O O O Hf Hf O O O O O O Hf Hf O O Hf O Hf O O Hf Hf O Hf Hf O O Hf O Hf O O Hf O O O O O O Hf O Hf O O Hf O O O Hf O Hf Hf O O Hf Hf O O O O Mo O O O O Mo O O O O Mo Mo O O O O O O Mo O O O O Mo O O Mo O Mo O O O Mo Mo O O O O O O O Mo Mo O O", "tags": "111011001000011111000100110010101011101010011011010000000011000001111111212212121112222111212211112111111221122112221222212122221122111211222112111111111111111111111111111111111111111111111111", "positions_angstrom": [[1.75, 3.482, 11.945], [10.202, 4.677, 9.527], [1.31, 0.67, 9.313], [2.556, 7.418, 8.727], [0.766, 0.487, 14.108], [0.244, 8.192, 17.115], [2.048, 0.667, 7.9], [3.734, 3.728, 5.967], [1.338, 9.629, 9.842], [0.396, 8.59, 7.683], [4.088, 7.032, 8.377], [5.14, 9.681, 6.848], [4.251, 5.845, 7.289], [1.281, 0.888, 12.65], [4.881, 10.435, 11.721], [8.001, 4.017, 12.408], [0.129, 7.333, 9.834], [0.736, 5.754, 11.703], [7.866, 5.01, 7.578], [4.957, 4.532, 6.651], [5.914, 10.472, 8.049], [8.238, 10.469, 9.295], [1.022, 4.642, 8.54], [4.654, 8.32, 7.587], [8.6, 1.982, 10.903], [6.395, 8.883, 10.205], [7.579, 8.41, 7.878], [7.849, 2.363, 8.317], [7.773, 2.429, 12.216], [9.134, 9.117, 5.806], [9.087, 1.467, 19.271], [1.551, 3.405, 7.629], [7.122, 4.296, 9.931], [1.189, 8.236, 9.031], [6.966, 9.29, 12.798], [10.125, 5.991, 10.547], [4.778, 7.887, 12.009], [7.139, 3.821, 8.397], [3.435, 5.603, 11.811], [9.204, 5.132, 5.435], [2.063, 4.924, 11.296], [6.347, 9.361, 5.772], [3.873, 10.435, 6.175], [2.202, 4.862, 9.652], [5.799, 9.103, 11.694], [7.524, 7.031, 5.691], [5.762, 4.003, 16.566], [10.36, 1.378, 9.112], [2.306, 0.413, 6.317], [2.231, 1.517, 10.332], [7.704, 5.474, 6.029], [7.001, 9.549, 8.873], [0.225, 5.644, 5.822], [2.143, 3.384, 6.087], [7.676, 8.526, 6.253], [5.615, 3.677, 7.868], [6.231, 4.824, 5.623], [2.024, 1.841, 5.583], [4.818, 6.568, 9.726], [8.19, 1.601, 13.507], [0.423, 7.21, 5.366], [0.58, 5.734, 7.416], [1.295, 9.807, 5.651], [1.266, 4.502, 5.258], [0.193, 8.676, 6.091], [4.75, 6.418, 11.342], [7.455, 5.062, 11.304], [8.762, 1.478, 9.384], [8.618, 6.17, 11.071], [5.058, 1.268, 12.603], [3.641, 1.994, 12.616], [2.222, 1.952, 11.873], [9.082, 7.819, 26.144], [8.664, 4.054, 18.545], [7.333, 10.572, 27.918], [5.585, 9.283, 27.538], [3.714, 1.22, 24.167], [2.087, 5.299, 25.954], [1.98, 6.349, 22.335], [3.837, 2.889, 27.976], [5.089, 5.904, 22.086], [3.736, 3.854, 24.208], [0.283, 3.968, 23.829], [9.089, 4.04, 27.542], [0.334, 1.455, 26.444], [5.591, 5.291, 25.957], [0.338, 2.889, 27.971], [8.565, 8.694, 15.308], [2.01, 1.361, 22.413], [7.325, 3.877, 24.004], [9.083, 9.284, 27.536], [9.217, 10.475, 23.797], [3.83, 10.573, 27.912], [7.334, 8.131, 27.964], [6.737, 1.989, 20.482], [0.262, 3.682, 20.524], [3.802, 6.413, 24.31], [6.515, 5.727, 18.21], [7.334, 6.7, 26.438], [7.409, 2.358, 22.597], [7.243, 6.321, 24.209], [4.068, 6.19, 16.452], [9.209, 4.938, 20.407], [0.302, 1.23, 24.285], [1.92, 10.464, 23.889], [3.832, 8.133, 27.964], [3.834, 5.328, 27.91], [1.962, 5.095, 23.901], [0.35, 2.74, 22.203], [0.33, 10.574, 27.908], [3.833, 6.702, 26.438], [7.726, 10.326, 14.266], [7.242, 5.063, 20.699], [7.339, 2.887, 27.979], [3.835, 1.455, 26.45], [0.336, 5.33, 27.905], [3.675, 7.402, 22.542], [5.588, 10.542, 25.959], [2.085, 7.822, 26.14], [5.589, 4.037, 27.544], [2.087, 2.569, 26.156], [7.688, 1.304, 24.234], [5.584, 7.816, 26.148], [0.288, 9.184, 24.058], [2.082, 10.545, 25.954], [9.087, 5.294, 25.954], [2.088, 4.041, 27.54], [5.588, 2.566, 26.163], [5.921, 6.346, 20.202], [8.9, 3.725, 22.207], [9.085, 2.57, 26.158], [7.336, 1.452, 26.451], [0.314, 6.484, 24.295], [9.532, 6.264, 22.067], [2.323, 3.734, 22.286], [2.084, 9.285, 27.533], [9.288, 1.268, 22.014], [5.647, 4.987, 23.872], [0.334, 6.704, 26.432], [7.339, 5.328, 27.912], [9.079, 10.545, 25.958], [8.969, 5.201, 23.782], [0.408, 7.763, 22.519], [0.335, 8.134, 27.96], [9.814, 10.244, 14.031], [9.345, 9.292, 19.167], [6.74, 10.636, 22.122], [4.208, 8.866, 19.076], [4.662, 10.569, 19.483], [0.893, 10.758, 20.222], [5.163, 3.598, 19.172], [6.09, 5.697, 11.855], [5.211, 1.971, 19.66], [4.219, 8.002, 20.661], [3.013, 3.826, 17.449], [6.91, 7.922, 21.178], [0.905, 1.852, 14.982], [9.464, 2.051, 17.568], [3.61, 2.526, 22.844], [5.562, 8.096, 18.374], [1.424, 9.759, 14.947], [9.565, 6.55, 19.194], [6.178, 2.202, 11.937], [0.231, 7.268, 14.461], [5.217, 1.559, 17.726], [9.745, 10.449, 20.352], [9.492, 9.325, 21.9], [1.581, 6.079, 18.477], [3.551, 2.07, 15.617], [2.689, 8.638, 18.297], [0.6, 7.402, 18.79], [5.513, 0.874, 14.118], [7.852, 8.89, 23.932], [7.488, 4.554, 17.179], [5.426, 3.042, 22.697], [4.416, 5.013, 17.574], [0.546, 2.913, 17.294], [8.278, 5.487, 16.055], [2.346, 8.901, 22.74], [10.368, 8.646, 15.336], [6.676, 8.969, 22.617], [0.93, 7.956, 20.494], [4.186, 5.818, 19.188], [2.039, 4.313, 14.962], [9.737, 11.059, 16.807], [8.095, 2.694, 16.577], [4.124, 9.978, 16.328], [6.782, 10.657, 16.079], [2.058, 2.996, 15.96], [5.103, 0.813, 16.082], [5.072, 8.744, 23.311], [3.997, 2.016, 21.001]]}, "run_times": ["melt and quench of 2 cells with the learned potential PET-MAD, 64 runs (192 atoms): 2,609 to 7,186 s each on 4 vCPUs (AMD EPYC, Intel Xeon).", "r²SCAN relaxation, 127 runs (192 atoms): 134 to 1,825 s each on 16 vCPUs (AMD EPYC, Intel Xeon).", "HSE06 single point, 4 runs (192 atoms): 673 to 874 s each on 16 vCPUs (AMD EPYC)."]}